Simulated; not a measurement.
{"formula": "HgCdTe2", "space_group": "P-4m2", "property": "point defect", "of": {"defect": "Te on Hg's site"}, "method": {"name": "HSE06 supercell at one k-point, with the atoms held where r²SCAN+rVV10 left them after a search in PBEsol, and corrected for its size", "program": "VASP 6.6.1, with our DFT code for the band gap and the permittivities, and pydefect 0.10.1 for the correction", "known_error": "This sort of defect wasn't checked systematically, but donors' levels deeper than 0.1 eV were 0.3 eV from measured ones on average, and anion vacancies' 0.5 eV."}, "notes": ["The remaining notes are on the crystal's structure and ground state.", "The ground state's two gaps alone don't show whether spin–orbit coupling has inverted the bands.", "With spin–orbit coupling a gap in r²SCAN+rVV10 is usually too narrow, unless the bands are inverted, so it needn't be nearer the real one than the gap without."], "caution": "Some of these results are doubtful; see the notes after them.", "values": {"host_band_gap_eV": 0.72, "stable_charges": [2, 1, 0], "further_charges_may_be_stable": true, "transition_levels": [{"charges": "+2/+1", "above_valence_band_eV": 0.17, "below_conduction_band_eV": 0.55}, {"charges": "+1/0", "above_valence_band_eV": 0.3, "below_conduction_band_eV": 0.42}]}, "structure": {"cell": {"a": 4.615, "c": 6.511}, "sites": [["Hg", "1a", 0, 0, 0], ["Cd", "1c", 0.5, 0.5, 0.5], ["Te", "2g", 0, 0.5, 0.2511]], "relaxed_in": "r²SCAN+rVV10", "starting_structure": "an ordered model of a disordered alloy, made by putting other elements into a structure from the Materials Project or the Crystallography Open Database and relaxing it with the learned potential PET-OMat"}, "ground_state": {"method": "r²SCAN+rVV10", "program": "our DFT code", "energy_above_hull_meV_per_atom": 5, "magnetic_order": "none"}, "notes_on_the_results": {"notes": ["Charges from +4 to 0 were calculated, in a supercell of 48 atoms whose images lie 12.2 Å apart. There, at one mean-value k-point, away from Γ, VASP relaxed 15 defect structures with PBEsol, and then, with r²SCAN+rVV10, the best at each charge that the defect held. A relaxation stops, often at its first step in the second functional, once it is predicted to gain under 4 meV more in the first or 8 meV in the second, and that gain is counted. One that runs out of steps may have up to 50 meV left. The size correction (after Kumagai and Oba) uses a static permittivity of 15.3 to 17.5 by axis. Across a direct gap of only 0.34 eV that permittivity may be too large, and so the correction too small.", "VASP then ran HSE06 on three of the defect's structures and on the perfect cell, with the atoms held. Those are the states that were stable in r²SCAN or might become so, and the hybrid hasn't tested any other charge. The valence-band top is the perfect cell's highest level, moved by r²SCAN's step from its k-point to the true top, and the gap of 0.7 eV is HSE06's by our DFT code. These values leave out spin–orbit coupling, which narrows the ground state's gap by 0.24 eV.", "As the Fermi level rises through the gap, the defect's charge goes from +2 to +1, then 0. (+2/+1) lies 0.17 eV above the valence-band top and 0.55 eV below the conduction-band bottom. (+1/0) lies 0.30 eV above the valence-band top and 0.42 eV below the conduction-band bottom. No negative state was found to be stable in the gap.", "Counting from the valence-band top, the study from r²SCAN+rVV10's energies, in the same gap, has (+2/+1) at 0.10 eV; (+1/0) at 0.30 eV.", "At a charge of +2, it has 4 Te at 2.94 to 2.98 Å, where Hg had 4 Te at 2.83 Å. At a charge of +1, with one unpaired electron and 84% of the atoms' spin on two Te, it has 4 Te at 2.91 to 3.38 Å, where Hg had 4 Te at 2.83 Å, and lies 0.6 Å off the site. At a charge of 0, it has 3 Te at 2.91 to 2.94 Å, where Hg had 4 Te at 2.83 Å, and lies 1.1 Å off the site.", "No run was made at a negative charge, since the search stops where PBEsol shows no level of the defect's own for more electrons, so such a state isn't ruled out. That near the valence-band top, and at so high a charge, (+2/+1) may not lie in the gap at all, given the error of the correction for the cell's size. Not every starting structure settled in the search for a distortion that traps an electron at a charge of +2, so a lower state at a charge of +1 may have been missed.", "Places off the site weren't searched at a charge of +4, and so small an ion may lie lower at one. Only the nearest neighbours are listed, so longer bonds may be left out.", "The charge +1 is stable by only 0.06 eV, which is within this method's error, so it may not be stable at all.", "Another form of this crystal is 1 meV per atom lower, so this one may be unstable to a distortion that this supercell can't hold.", "The remaining notes are on the crystal's structure and ground state.", "In r²SCAN+rVV10, a gap as narrow as this crystal's is often half the real one, or less."]}, "run_times": {"this_property": ["Our DFT code, r²SCAN single point, 2 runs (4 atoms): 6 s (64 k-points) and 9 s (256 k-points) on 4 vCPUs (AMD EPYC).", "Our DFT code, r²SCAN single point with band energies, 4 runs (4 atoms): from 7 s (150 k-points, bands at 3 k-points) to 12 s (150 k-points, bands at 90 k-points) on 4 vCPUs (AMD EPYC), summing to 34 s.", "Our DFT code, HSE06 single point (4 atoms, 108 k-points): 16 s on 16 vCPUs (AMD EPYC).", "Our DFT code, r²SCAN DFPT Γ-point phonons, permittivity and Born charges with their ground state (4 atoms, 256 k-points, 1,372-point k-mesh for the density and further k-points of its own for the field's response): 25 s on 16 vCPUs (AMD EPYC).", "pydefect, finite-size charge corrections, 22 runs: 2 to 4 s each on 4 vCPUs, summing to 53 s.", "Its runs, timed or not, include those on the perfect crystal, and the semilocal search for the defect's structures."]}}